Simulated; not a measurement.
{"material": "amorphous SiO₂/largely crystalline HfO₂ with an oxide layer of Pr, at 10.9×10¹⁴ cations/cm²", "family": "thinner and thicker dipole layers between amorphous silica and largely crystalline hafnia", "design": {"dopant": "Pr", "codopant": null, "share": 50, "cations": 12}, "added_cations_1e14_per_cm2": {"Pr": 10.88}, "method": "Learned potentials made this structure. NEP89 quenched the two films, and PET-MAD relaxed them, and then, with every mass set to 25 u, melted the middle of the stack at 5000 K, held it at 3200 K for 4.5 ps, cooled it to 1400 K in 9 ps and then to 100 K, and relaxed it. r²SCAN in our DFT code at 500 eV (PAW, Γ point, dipole correction) then relaxed it for up to 12 steps, towards 0.12 eV/Å. Atoms tagged 0 stayed where the potentials put them, and those tagged 2 moved as one body. The undoped stacks' and crystalline oxides' values were calculated beforehand in our DFT code, with the same PAW files. A threshold shift is the vacuum step of a blank, which is the same stack with a layer of HfO₂, less this stack's. The learned potential is poor for open 4f shells, so it melted La in place of Pr, and only the DFT relaxation tells the two apart. There Pr is trivalent, with its 4f electrons held in the core, so their levels are left out of the gap. The blank's layer has as many cations as this one. What HSE06 adds to the blank is taken from a blank with eight. No cell was tested for whether bonds still join the silica to the hafnia.", "check_against_measurements": "At this dose the method failed its check. With La, Al and Y, mean shifts from the blank were 0.37 V off, where predicting no shift gives 0.29, though the three came out in the measured order. From the stack with no layer, which wasn't the check's zero, they were 0.20 V off. The measured values were interpolated or scaled from other doses, and the other elements and quantities are unchecked at this one. No measured shift was compared for Pr.", "limits": "There is no silicon channel, gate metal or fixed charge, and the layer was put at the interface by hand. The potentials have no explicit long-range electrostatics. PET-MAD's energies favour large dipoles more than r²SCAN's do, so it probably exaggerates differences between layers. The slab's free faces can set its gap. The melt's height is fixed by an assumed volume for each oxide, which the added thickness mostly repeats.", "note": "This is one small glass. Its step scatters from glass to glass by 0.6 to 1.2 V, depending on the layer, so only the mean of many is a prediction. A state's shares are as our DFT code divides it among the atoms, and another division would give other shares.", "caution": "Some of these results are doubtful; see the notes after them.", "zero_of_the_shifts": "The blank only adds HfO₂ to HfO₂, which should shift nothing, yet its vacuum step lies 0.41 ± 0.05 V from that of the stack with no layer, for an unknown cause. So the zero of these shifts is unsure by about that much, and those from the blank were mostly more negative than the measured ones.", "threshold_shift_of_all_cells_V": {"mean": -0.858, "standard_error": 0.08, "cells": 127, "mean_from_the_stack_with_no_layer": -0.445}, "r2SCAN": {"vacuum_step_hafnia_less_silica_eV": 0.19, "slab_gap_eV": 3.836, "highest_filled_state_shares": {"Si": 0.0, "O": 0.95, "Hf": 0.04, "Pr": 0.0}, "lowest_empty_state_shares": {"Si": 0.18, "O": 0.66, "Hf": 0.01, "Pr": 0.16}, "threshold_shift_V": -2.033, "largest_force_left_eV_per_angstrom": 1.17, "dopants": {"Pr": {"effective_coordination_number": 5.28, "oxygen_bond_angstrom": 2.392, "share_of_its_oxygens_on_Si": 0.53, "share_of_its_oxygens_on_Hf": 0.44}}, "Si_O_Si_bridges": 38, "oxygens_on_one_Si": 20, "O_O_bonds": 0}, "structure_from_the_learned_potentials": {"cell_angstrom": [10.5, 10.5, 31.0], "elements": "Si O O O O Si O Si O O O O O O O O Si O O O O Si Si O Si Si Si Si O O O O O O O O O Si O O O Si Si O O O Si O Si Si Si Si O O Si O O O O O O O Si Si O O Si Si O Si O O Hf O O O Hf O O Hf O Hf Hf Hf O O O Hf Hf Hf O O O O O O O O O O O Hf O Hf Hf O O O Hf Hf O Hf O Hf O O O O O Hf Hf O O O O O Hf O O O O Hf Hf O Hf O O O O O O O Hf Hf O O O O Pr O Pr Pr O Pr Pr Pr Pr O O O O O Pr O O O O O O O Pr Pr Pr Pr", "tags": "111110011001101000000000011101110111111111001001100110110110101100000001212111111121211212121212122122221121111111212222212221112212211122221222111111111111111111111111111111", "positions_angstrom": [[7.842, 9.144, 16.238], [6.445, 5.612, 9.333], [8.607, 9.906, 15.033], [0.251, 7.458, 11.354], [4.167, 0.05, 10.429], [8.188, 0.898, 6.819], [1.486, 5.811, 5.17], [6.723, 3.131, 12.472], [2.783, 2.127, 11.429], [5.612, 6.841, 7.166], [10.018, 4.666, 8.429], [4.011, 4.528, 10.964], [2.692, 8.831, 14.704], [2.063, 1.444, 7.79], [8.856, 9.036, 10.291], [3.98, 1.221, 5.841], [5.26, 0.381, 6.412], [0.76, 6.857, 7.485], [5.217, 0.581, 8.012], [10.128, 4.132, 5.923], [8.543, 2.496, 7.146], [6.962, 6.324, 7.965], [1.515, 7.2, 6.079], [6.756, 0.891, 6.007], [4.861, 9.972, 9.121], [1.044, 5.997, 11.351], [2.791, 0.522, 11.125], [5.568, 0.601, 15.692], [9.312, 0.175, 5.845], [7.43, 4.066, 11.282], [0.376, 6.691, 15.222], [2.329, 6.383, 12.247], [3.102, 7.544, 6.293], [0.857, 4.179, 20.017], [6.286, 4.064, 13.754], [8.692, 9.365, 17.598], [6.259, 9.353, 9.714], [3.705, 9.503, 13.64], [1.68, 0.021, 10.068], [10.36, 1.624, 9.324], [6.188, 6.364, 11.821], [4.827, 4.446, 14.423], [1.259, 4.335, 5.883], [4.125, 8.691, 8.428], [1.591, 5.858, 9.748], [7.865, 5.227, 7.1], [2.407, 1.551, 6.16], [8.537, 6.4, 10.714], [10.366, 5.154, 15.463], [0.943, 5.465, 8.306], [9.067, 4.085, 7.178], [7.764, 9.161, 9.109], [4.712, 0.134, 14.322], [0.387, 9.993, 7.709], [9.174, 7.785, 11.298], [3.681, 3.654, 13.49], [1.448, 0.438, 5.464], [8.673, 8.185, 12.76], [4.623, 8.484, 12.793], [7.754, 7.709, 8.398], [2.656, 10.267, 12.571], [8.077, 10.421, 8.164], [7.158, 5.59, 10.81], [3.916, 3.247, 11.878], [0.643, 8.482, 5.526], [5.111, 9.277, 6.088], [0.287, 9.986, 6.086], [4.492, 8.036, 6.971], [2.027, 2.975, 5.426], [0.948, 0.635, 8.71], [1.867, 4.512, 7.386], [0.277, 4.657, 11.687], [8.453, 9.646, 24.292], [8.726, 6.155, 22.174], [4.572, 9.639, 25.778], [3.364, 4.384, 20.163], [10.052, 0.904, 21.72], [5.93, 2.641, 21.488], [8.831, 0.597, 20.072], [2.15, 6.151, 20.267], [3.433, 7.898, 20.141], [4.807, 7.863, 21.709], [0.618, 0.884, 25.389], [2.112, 9.605, 20.498], [7.338, 0.897, 24.008], [5.976, 6.126, 21.9], [0.695, 9.619, 21.964], [5.869, 0.892, 25.402], [7.434, 6.164, 20.447], [3.21, 6.13, 24.298], [6.007, 9.644, 22.035], [1.763, 9.632, 25.816], [6.138, 7.999, 20.061], [4.572, 6.133, 25.779], [3.455, 6.164, 22.078], [1.764, 6.129, 25.816], [3.463, 9.591, 22.129], [7.017, 6.145, 25.83], [1.767, 2.63, 25.815], [0.749, 6.072, 21.745], [4.622, 4.389, 23.814], [0.62, 7.882, 25.393], [4.618, 0.887, 23.817], [0.619, 4.382, 25.392], [2.233, 2.575, 20.472], [6.684, 1.704, 15.522], [4.575, 2.641, 25.771], [2.16, 9.697, 18.396], [0.481, 4.026, 18.028], [10.116, 7.851, 21.743], [6.267, 9.711, 16.304], [4.897, 0.878, 21.647], [8.781, 4.591, 20.136], [10.044, 4.326, 21.698], [9.865, 0.896, 23.805], [6.06, 4.729, 19.723], [9.869, 7.89, 23.809], [4.622, 7.881, 23.82], [9.822, 9.645, 25.763], [5.869, 4.392, 25.404], [8.455, 6.145, 24.297], [1.491, 5.976, 18.252], [7.34, 7.893, 24.012], [7.018, 2.643, 25.824], [7.015, 9.643, 25.821], [8.696, 9.644, 22.202], [4.838, 4.41, 21.566], [3.488, 2.622, 22.122], [2.091, 0.882, 24.001], [9.824, 6.14, 25.77], [8.749, 2.609, 22.046], [8.453, 2.646, 24.293], [3.208, 9.633, 24.299], [0.855, 7.924, 20.053], [7.425, 9.577, 20.583], [0.791, 2.625, 21.937], [9.867, 4.394, 23.808], [2.096, 7.88, 24.008], [7.34, 4.399, 24.013], [2.092, 4.381, 24.002], [9.556, 2.584, 17.891], [9.826, 2.642, 25.765], [5.871, 7.889, 25.406], [3.208, 2.633, 24.294], [3.486, 0.83, 20.196], [9.548, 4.249, 14.439], [4.809, 6.071, 14.501], [0.703, 0.866, 15.734], [4.031, 6.785, 10.952], [1.89, 2.555, 18.116], [4.459, 9.467, 18.281], [9.786, 7.266, 18.086], [4.399, 0.896, 16.776], [7.506, 2.6, 19.738], [9.906, 2.592, 11.362], [5.977, 5.79, 17.332], [2.692, 6.646, 15.832], [5.359, 2.466, 11.896], [7.711, 6.44, 18.436], [7.566, 7.563, 15.919], [7.9, 2.122, 12.777], [1.263, 4.309, 15.974], [6.62, 7.641, 13.742], [6.113, 0.45, 19.816], [8.743, 7.922, 20.249], [10.371, 1.071, 13.033], [4.485, 4.016, 15.942], [4.371, 7.312, 17.255], [9.605, 5.184, 16.931], [0.959, 0.883, 20.174], [2.635, 2.243, 15.907], [0.102, 0.507, 18.015], [0.25, 9.615, 13.925], [8.937, 2.017, 14.918]]}, "structure_after_r2SCAN": {"cell_angstrom": [10.5, 10.5, 31.0], "elements": "Si O O O O Si O Si O O O O O O O O Si O O O O Si Si O Si Si Si Si O O O O O O O O O Si O O O Si Si O O O Si O Si Si Si Si O O Si O O O O O O O Si Si O O Si Si O Si O O Hf O O O Hf O O Hf O Hf Hf Hf O O O Hf Hf Hf O O O O O O O O O O O Hf O Hf Hf O O O Hf Hf O Hf O Hf O O O O O Hf Hf O O O O O Hf O O O O Hf Hf O Hf O O O O O O O Hf Hf O O O O Pr O Pr Pr O Pr Pr Pr Pr O O O O O Pr O O O O O O O Pr Pr Pr Pr", "tags": "111110011001101000000000011101110111111111001001100110110110101100000001212111111121211212121212122122221121111111212222212221112212211122221222111111111111111111111111111111", "positions_angstrom": [[7.774, 8.699, 16.123], [6.4, 5.551, 9.277], [8.704, 9.737, 15.26], [0.145, 7.387, 11.45], [4.132, 0.02, 10.403], [8.188, 0.898, 6.819], [1.486, 5.811, 5.17], [6.636, 2.806, 12.206], [2.604, 2.01, 11.29], [5.612, 6.841, 7.166], [10.018, 4.666, 8.429], [3.84, 4.294, 10.644], [2.457, 8.389, 14.24], [2.063, 1.444, 7.79], [8.826, 8.947, 10.316], [3.98, 1.221, 5.841], [5.26, 0.381, 6.412], [0.76, 6.857, 7.485], [5.217, 0.581, 8.012], [10.128, 4.132, 5.923], [8.543, 2.496, 7.146], [6.962, 6.324, 7.965], [1.515, 7.2, 6.079], [6.756, 0.891, 6.007], [4.861, 9.972, 9.121], [0.988, 5.944, 11.337], [2.716, 0.418, 11.045], [5.402, -0.061, 15.456], [9.312, 0.175, 5.845], [7.392, 3.858, 11.136], [0.147, 6.042, 14.714], [2.303, 6.208, 12.222], [3.102, 7.544, 6.293], [0.242, 3.274, 19.597], [6.278, 3.584, 13.609], [8.414, 8.654, 17.602], [6.26, 9.359, 9.7], [3.55, 9.06, 13.276], [1.657, -0.146, 9.982], [10.386, 1.615, 9.352], [6.06, 6.08, 11.748], [4.836, 4.031, 14.237], [1.259, 4.335, 5.883], [4.125, 8.691, 8.428], [1.583, 5.943, 9.724], [7.865, 5.227, 7.1], [2.407, 1.551, 6.16], [8.456, 6.284, 10.68], [10.203, 4.498, 14.94], [0.943, 5.465, 8.306], [9.067, 4.085, 7.178], [7.768, 9.16, 9.119], [4.872, -0.842, 14.076], [0.387, 9.993, 7.709], [9.046, 7.664, 11.312], [3.626, 3.452, 13.248], [1.448, 0.438, 5.464], [8.436, 8.031, 12.735], [4.316, 8.1, 12.25], [7.754, 7.709, 8.398], [2.646, 10.232, 12.521], [8.077, 10.421, 8.164], [7.112, 5.41, 10.76], [3.805, 3.079, 11.637], [0.643, 8.482, 5.526], [5.111, 9.277, 6.088], [0.287, 9.986, 6.086], [4.492, 8.036, 6.971], [2.027, 2.975, 5.426], [0.948, 0.635, 8.71], [1.867, 4.512, 7.386], [0.217, 4.606, 11.51], [7.863, 8.821, 23.864], [8.133, 5.326, 21.751], [3.982, 8.814, 25.35], [2.791, 3.63, 19.716], [9.502, 0.1, 21.303], [5.339, 1.808, 21.137], [8.254, -0.15, 19.707], [1.533, 5.39, 19.884], [2.867, 7.065, 19.703], [4.238, 7.049, 21.276], [0.028, 0.06, 24.961], [1.534, 8.798, 20.083], [6.748, 0.072, 23.581], [5.402, 5.341, 21.481], [0.116, 8.83, 21.567], [5.28, 0.067, 24.975], [6.869, 5.336, 20.04], [2.62, 5.305, 23.87], [5.455, 8.803, 21.55], [1.173, 8.807, 25.389], [5.531, 7.167, 19.554], [3.982, 5.309, 25.352], [2.871, 5.349, 21.675], [1.174, 5.304, 25.389], [2.893, 8.773, 21.696], [6.427, 5.321, 25.403], [1.177, 1.806, 25.388], [0.142, 5.254, 21.334], [4.032, 3.564, 23.387], [0.03, 7.058, 24.966], [4.028, 0.062, 23.389], [0.029, 3.557, 24.964], [1.662, 1.78, 20.065], [6.36, 1.146, 15.183], [3.985, 1.816, 25.344], [1.634, 8.935, 17.998], [0.045, 3.29, 17.564], [9.516, 7.056, 21.317], [6.183, 9.17, 16.181], [4.335, 0.046, 21.228], [8.218, 3.798, 19.682], [9.47, 3.507, 21.274], [9.275, 0.072, 23.377], [5.462, 3.854, 19.426], [9.28, 7.066, 23.382], [4.032, 7.057, 23.392], [9.232, 8.821, 25.335], [5.279, 3.567, 24.977], [7.865, 5.32, 23.87], [0.76, 5.193, 17.983], [6.75, 7.069, 23.584], [6.428, 1.818, 25.397], [6.425, 8.818, 25.394], [8.107, 8.788, 21.745], [4.231, 3.604, 21.179], [2.903, 1.833, 21.692], [1.501, 0.057, 23.573], [9.234, 5.315, 25.343], [8.16, 1.819, 21.625], [7.863, 1.821, 23.866], [2.618, 8.808, 23.872], [0.276, 7.158, 19.679], [6.89, 8.766, 20.094], [0.217, 1.81, 21.559], [9.277, 3.569, 23.381], [1.506, 7.056, 23.58], [6.75, 3.574, 23.586], [1.502, 3.557, 23.575], [9.13, 1.832, 17.203], [9.236, 1.817, 25.337], [5.281, 7.064, 24.979], [2.618, 1.809, 23.866], [2.945, 0.02, 19.765], [9.607, 3.551, 13.776], [4.817, 5.648, 14.28], [0.742, 0.251, 15.433], [3.971, 6.495, 10.624], [1.491, 1.87, 17.742], [3.912, 8.745, 17.875], [9.11, 6.356, 17.616], [4.079, 0.169, 16.337], [6.927, 1.797, 19.471], [9.873, 2.489, 11.471], [5.024, 4.969, 17.375], [2.488, 6.135, 14.855], [5.24, 2.291, 11.578], [7.008, 5.538, 17.946], [7.777, 7.202, 15.506], [7.74, 1.709, 12.437], [1.082, 3.723, 15.56], [6.314, 7.43, 13.634], [5.563, -0.349, 19.376], [8.143, 7.041, 19.809], [10.199, 0.763, 12.922], [4.382, 3.517, 15.701], [3.754, 6.726, 16.713], [9.221, 4.376, 16.262], [0.409, 0.097, 19.76], [2.437, 1.736, 15.644], [-0.241, -0.22, 17.518], [0.123, 9.303, 13.759], [8.607, 1.605, 14.759]]}, "notes_on_the_results": {"known_limit": "Where our DFT code holds a lanthanide's 4f shell in the core, it uses pslibrary's PAW files with an added f projector. That projector was set by agreement with VASP, so a repeat in VASP isn't wholly independent. "}, "run_times": ["melt and quench of 2 cells with the learned potential PET-MAD, 64 runs (174 atoms): 2,315 to 6,805 s each on 4 vCPUs (AMD EPYC, Intel Xeon).", "r²SCAN relaxation in our DFT code, 128 runs (174 atoms): 188 to 1,014 s each on 16 vCPUs (AMD EPYC, Intel Xeon).", "HSE06 single point in our DFT code, 4 runs (174 atoms): 614 to 946 s each on 16 vCPUs (AMD EPYC, Intel Xeon)."]}